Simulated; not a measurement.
{"formula": "BaLaAgSe2S", "space_group": "Cmcm", "property": "point defect", "of": {"defect": "F on Se's site"}, "method": {"name": "HSE06 supercell at one k-point, with the atoms held where r²SCAN+rVV10 left them after a search in PBEsol, and corrected for its size", "program": "VASP 6.6.1, with our DFT code for the band gap and the permittivities, and pydefect 0.10.1 for the correction"}, "notes": ["Charges from +1 to −1 were calculated, in a supercell of 48 atoms whose images lie 9.6 Å apart. There, at one mean-value k-point, away from Γ, VASP relaxed twelve defect structures with PBEsol, and then, with r²SCAN+rVV10, the best at each charge that the defect held. A relaxation stops, often at its first step in the second functional, once it is predicted to gain under 4 meV more in the first or 8 meV in the second, and that gain is counted. One that runs out of steps may have up to 50 meV left. The size correction (after Kumagai and Oba) uses a static permittivity of 12.4 to 15.5 by axis.", "Only the nearest neighbours are listed, so longer bonds may be left out.", "A shallow level's depth isn't the hybrid's own, since the model takes its mass and permittivity from the study in r²SCAN.", "The remaining notes are on the crystal's structure and ground state.", "r²SCAN+rVV10 puts Cu's and Ag's filled d levels too high, so such a compound's gap is typically 0.6 to 1.1 eV too narrow, and can close."], "caution": "Some of these results are doubtful; see the notes after them.", "values": {"host_band_gap_eV": 2.31, "stable_charges": [1, 0], "transition_levels": [{"charges": "+1/0", "above_valence_band_eV": 2.26, "below_conduction_band_eV": 0.05, "kind": "shallow donor"}]}, "structure": {"cell": {"a": 4.343, "b": 14.02, "c": 10.804}, "sites": [["Ag", "4c", 0, 0.4732, 0.25], ["Ba", "4c", 0, 0.7399, 0.25], ["La", "4a", 0, 0, 0], ["Se", "8f", 0, 0.3567, 0.0588], ["S", "4c", 0, 0.0755, 0.25]], "relaxed_in": "r²SCAN+rVV10", "starting_structure": "a calculated one from the Open Quantum Materials Database"}, "ground_state": {"method": "r²SCAN+rVV10", "program": "our DFT code", "energy_above_hull_meV_per_atom": 0, "magnetic_order": "none"}, "notes_on_the_results": {"notes": ["VASP then ran HSE06 on three of the defect's structures and on the perfect cell, with the atoms held. Those are the states that were stable in r²SCAN or might become so, and the hybrid hasn't tested any other charge. The valence-band top is the perfect cell's highest level, moved by r²SCAN's step from its k-point to the true top, and the gap of 2.3 eV is HSE06's by our DFT code.", "As the Fermi level rises through the gap, the defect's charge goes from +1 to 0. (+1/0) is shallow: no deeper state of its electron was found, and a hydrogen-like model with a calculated band mass of 0.68 free-electron masses binds it by roughly 0.046 eV. No negative state was found to be stable in the gap (though −1 misses by only 0.05 eV).", "Counting from the valence-band top, the study from r²SCAN+rVV10's energies, in the same gap, has (+1/−1) at 2.13 eV.", "At a charge of +1, it has 2 La at 2.43 Å and 1 Ag at 2.68 Å, where Se had 1 Ag at 2.63 Å, 2 La at 3.03 Å and 3 Ba at 3.41 to 3.60 Å (of which 3 Ba are now 3.96 to 4.14 Å away), and lies 0.9 Å off the site.", "Much of the conduction-band bottom lies on La, whose 4f levels r²SCAN+rVV10 misplaces, so the defect's levels are less sure than usual."], "on_the_method": {"known_error": "Twenty donors' levels were 0.13 eV from measured ones on average, but the eight deeper than 0.1 eV were 0.3 off and the worst 1.2."}}, "run_times": {"this_property": ["Our DFT code, r²SCAN single point, 2 runs (12 atoms): 12 s (48 k-points) and 18 s (144 k-points) on 4 vCPUs (AMD EPYC).", "Our DFT code, r²SCAN single point with band energies (12 atoms, 48 k-points, bands at 52 k-points): 10 s on 16 vCPUs (AMD EPYC).", "Our DFT code, r²SCAN single point with band energies, 2 runs (12 atoms, 48 k-points): 13 s (bands at 16 k-points) and 14 s (bands at 8 k-points) on 4 vCPUs (AMD EPYC).", "Our DFT code, HSE06 single point with band energies (12 atoms, 48 k-points, bands at 2 k-points): 4.6 min on 16 vCPUs (Intel Xeon).", "Our DFT code, r²SCAN single point with band energies (12 atoms, 81 k-points, bands at 4 k-points): 21 s on 4 vCPUs (Intel Xeon).", "Our DFT code, r²SCAN DFPT Γ-point phonons, permittivity and Born charges with their ground state (12 atoms, 48 k-points, further k-points of its own for the field's response): 55 s on 16 vCPUs (AMD EPYC).", "pydefect, finite-size charge corrections, 13 runs: 2 to 3 s each on 4 vCPUs, summing to 28 s.", "Its runs, timed or not, include those on the perfect crystal, and the semilocal search for the defect's structures."]}}